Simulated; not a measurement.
{"formula": "C7H6AgNO2", "space_group": "Pna2_1", "property": "refractive index and optical absorption", "method": {"name": "r²SCAN+rVV10 by independent particles, moved to HSE06's gap, without excitons, local fields, phonons or spin–orbit coupling", "program": "dft", "known_error": "In our tests on 54 crystals with direct gaps over 1.2 eV, it missed the refractive index measured below the gap by 3% on average, while Abbe numbers were about a quarter too high, and absorption near the edge was often only half the measured."}, "notes": ["Local fields would lower the index and the absorption most for light polarised perpendicular to its layers. In our tests on four layered semiconductors, that index less the one within the layers was 0.2 to 0.6 too high, so a large birefringence may be half the real one, and a small one many times too small or of the wrong sign.", "The onsets share the error of HSE06's gap. In our tests on 80 compounds of Cu or Ag, HSE06 missed the measured gap by 0.35 eV on average, and was usually too narrow.", "The remaining notes are on the crystal's structure and ground state.", "r²SCAN+rVV10 puts Cu's and Ag's filled d levels too high, so such a compound's gap is typically 0.6 to 1.1 eV too narrow, and can close."], "structure": {"cell": {"a": 5.838, "b": 23.654, "c": 4.854}, "sites": [["Ag", "4a", 0.2099, 0.2329, 0.025], ["C", "4a", 0.015, 0.0958, 0.0796], ["C", "4a", 0.0478, 0.8656, 0.7838], ["C", "4a", 0.0928, 0.4144, 0.3336], ["C", "4a", 0.1327, 0.9474, 0.5035], ["C", "4a", 0.1541, 0.3309, 0.6346], ["C", "4a", 0.1547, 0.4527, 0.1314], ["C", "4a", 0.237, 0.3702, 0.413], ["O", "4a", 0.036, 0.6603, 0.2424], ["O", "4a", 0.2145, 0.7893, 0.1972], ["N", "4a", 0.109, 0.1782, 0.3551], ["H", "4a", 0.0338, 0.2023, 0.5058], ["H", "4a", 0.0704, 0.5815, 0.9383], ["H", "4a", 0.0374, 0.486, 0.0723], ["H", "4a", 0.0821, 0.9767, 0.3428], ["H", "4a", 0.1795, 0.1011, 0.9782], ["H", "4a", 0.2567, 0.1622, 0.4386]], "relaxed_in": "r²SCAN+rVV10", "starting_structure": "a measured one from the Crystallography Open Database"}, "values": {"refractive_index_at_long_wavelengths": 1.85, "electronic_permittivity": 3.43, "refractive_index_at_589_nm": 1.91, "refractive_index_at_589_nm_by_polarisation": {"along a": 1.99, "along b": 1.91, "along c": 1.82}, "birefringence_at_long_wavelengths": 0.148, "birefringence_at_589_nm": 0.169, "abbe_number": 21, "onset_of_direct_absorption_at_1_per_μm_eV": 3.86, "onset_above_band_gap_eV": 0.18, "onset_of_direct_absorption_at_10_per_μm_eV": 4.01, "direct_absorption_at_589_nm_per_μm": 0, "efficiency_of_an_ideal_solar_cell_0.5_μm_thick_by_direct_absorption_percent": 0.3}, "ground_state": {"method": "r²SCAN+rVV10", "program": "dft", "energy_above_hull_meV_per_atom": 203, "magnetic_order": "none"}, "notes_on_the_results": {"notes": ["Every transition is moved up by 1.03 eV, which makes the least direct gap 3.70 eV, as in HSE06. That is also its band gap, to within 0.02 eV.", "The transition across r²SCAN+rVV10's least direct gap, at Γ, is weak: its Kane energy 2|p|²/m is 0.07 eV, as a mean over polarisations (0.00 along a, 0.21 along b and 0.00 along c). The first transition at that point whose mean Kane energy is 1 eV or more lies 1.48 eV higher.", "Some polarisation reaches 1 per μm at 3.74 eV, and at 3.96 eV all of them do, a spread of 0.22 eV. By axis, it is first reached at 3.91 eV along a, 3.74 eV along b and 3.96 eV along c.", "Up to 11 eV, the mean ε₂, smoothed by 0.1 eV, has 5 peaks, of which the lowest in energy and the most prominent are 1.4 at 4.6 eV, 4.4 at 5.3 eV, 4.5 at 5.9 eV and 2.0 at 8.4 eV.", "The remaining notes are on the crystal's structure and ground state.", "Its volume ends 5% smaller than in the measured structure from which it began. The calculation leaves out thermal and zero-point expansion."]}, "run_times": {"this_property": ["HSE06 single point with band energies (68 atoms, 18 k-points, bands at 6 k-points): 53 s on 32 vCPUs (AMD EPYC).", "r²SCAN+rVV10 single point with independent-particle optics (68 atoms, 24 k-points, 12-point k-mesh for the optics, 303 bands, k·p interpolation between the k-points): 66 s on 16 vCPUs (AMD EPYC).", "r²SCAN+rVV10 single point with independent-particle optics (68 atoms, 24 k-points, 1 k-point for the optics, 95 empty bands): 46 s on 16 vCPUs (AMD EPYC).", "Together these used 58 vCPU-minutes."]}}